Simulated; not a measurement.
{"formula": "Mg4Au3Ga", "space_group": "P4/mmm", "property": "Mössbauer parameters", "of": {"nucleus": "197Au"}, "method": {"name": "r²SCAN", "program": "dft", "known_error": "Those of linear gold(I) were 11 to 38% too small, and those of square-planar gold(III) up to 1.9 mm/s off, most of all where the measured one is near zero."}, "notes": ["Spin–orbit coupling is left out, which can move the gradients at and beside Au. In our tests it moved some heavy elements' by next to nothing, and Bi's in Bi₂Se₃ by over half.", "The line was fitted to shifts from −1.47 to +2.45 mm/s, so one outside that range may be further off."], "caution": "Some of these results are doubtful; see the notes after them.", "values": {"sites": {"Au1": {"isomer_shift_mm_per_s": null, "quadrupole_splitting_mm_per_s": -0.14, "Vzz_1e21_V_per_m2": -1.3, "asymmetry": 0, "Vzz_axis": "along c"}, "Au2": {"isomer_shift_mm_per_s": null, "quadrupole_splitting_mm_per_s": null}}}, "structure": {"cell": {"a": 3.296, "c": 13.082}, "sites": [["Mg", "2g", 0, 0, 0.1232], ["Mg", "2g", 0, 0, 0.3674], ["Au", "1c", 0.5, 0.5, 0], ["Au", "2h", 0.5, 0.5, 0.2484], ["Ga", "1d", 0.5, 0.5, 0.5]], "relaxed_in": "r²SCAN", "starting_structure": "a calculated one from the Alexandria database"}, "ground_state": {"method": "r²SCAN", "program": "dft", "energy_above_hull_meV_per_atom": 24, "magnetic_order": "none"}, "notes_on_the_results": {"notes": ["The parameters are for atoms at rest. Velocities are for the γ ray of 77.3 keV. The splitting has the sign of eQVzz, for the ground level's tabulated quadrupole moment Q of +547 mb (Stone, IAEA, INDC(NDS)-0833, 2021). A site's number counts its element's sites in the structure's order.", "At Au1 the isomer shift comes out as +4.36 mm/s.", "At Au2 the isomer shift comes out as +4.48 mm/s.", "At Au2 the calculation gives a quadrupole splitting of +0.02 mm/s, from Vzz = +0.22 along c and η = 0 (a coarser mesh of k-points changes it by 0.04 mm/s), with Vzz in 10²¹ V/m². The mesh changes the quadrupole splitting by more than its size, so it isn't given as a value.", "By Löwdin's projections in the DFT code, Au1's d orbitals hold 9.83 electrons, and dxy + dx²−y² − (dxz + dyz)/2 − dz² is 0.00, with z along the axis of Vzz; Au2's d orbitals hold 9.82 electrons, and dxy + dx²−y² − (dxz + dyz)/2 − dz² is +0.01, with z along the axis of Vzz. These counts move charge from anions to cations, so they compare only between sites with like neighbours, and to about 0.03 electron. A positive imbalance makes Vzz more positive, but uneven p orbitals, which aren't counted, often outweigh it.", "The isomer shift is against a source in Pt, from the density at the nucleus by a straight line that is fitted to the measured shifts of 12 sites. It misses those by nearly a fifth of their range, so the shift isn't given as a value."]}, "run_times": {"this_property": ["r²SCAN single point with electric field gradients (8 atoms, 2,704 k-points): 40 s on 4 vCPUs (Intel Xeon).", "r²SCAN single point with electric field gradients on a coarser k-mesh as a check (8 atoms, 1,350 k-points): 47 s on 4 vCPUs (Intel Xeon).", "r²SCAN single point (8 atoms, 676 k-points): 22 s on 4 vCPUs (AMD EPYC).", "Together these used 7.3 vCPU-minutes."]}}